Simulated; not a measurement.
{"formula": "Sr2MnSb2", "space_group": "Pnma", "property": "surface energy and band edges", "of": {"face": "(1 0 1)", "termination": "2 Sr, with 2 Mn at 0.61 Å, 2 Sr at 1.12 Å, Sb at 1.43 Å, 2 Sb at 1.55 Å, 2 Sr at 1.68 Å, 2 Sb at 1.78 Å, Sr2Sb2 at 2.15 Å, SrSb2 at 2.32 Å and MnSb3 at 2.58 Å beneath it as cut"}, "method": {"name": "r²SCAN+rVV10 on a slab", "program": "dft", "known_error": "Magnets with a gap are untested, and on ten faces of other crystals ionisation energies were on average 0.8 eV too low in r²SCAN and 0.4 eV off in HSE06, and up to 1.7 and 1.1 too low."}, "notes": ["The slab was started in the crystal's magnetic order, and no other was tried at the face.", "The band edges are the crystal's own, and leave out the face's states in the gap.", "The moments are sizes, for each element's outermost atoms, however deep those lie. Each is within a sphere whose radius is about 0.4 of its atom's shortest bond, so a change in that bond at the face changes the value by that alone.", "The cut isn't flat, but goes round some atoms.", "The slab's atoms weren't shaken in DFT, so any distortion that orders the orbitals at the face may have been missed. In our tests with a U on six faces whose ions have a choice of orbitals, shaking lowered two surface energies, by 12 and 23%.", "The slab is bare and stoichiometric. A learned potential (PET-OMat) chose its cut and starting positions, from which r²SCAN+rVV10 relaxed it, with its middle held. A reconstruction may have been missed.", "The values leave out spin–orbit coupling.", "The remaining notes are on the crystal's structure and ground state.", "Without a U, the gap in r²SCAN+rVV10 of a compound with moments on an open d shell can be several times too narrow.", "r²SCAN+rVV10 can choose the wrong magnetic order, or give one to a crystal that really has none."], "caution": "Some of these results are doubtful; see the notes after them.", "structure": {"cell": {"a": 15.971, "b": 14.508, "c": 8.255}, "sites": [["Sr", "4c", 0.1256, 0.25, 0.0035], ["Sr", "4c", 0.3733, 0.25, 0.0923], ["Sr", "8d", 0.1091, 0.0597, 0.6264], ["Sr", "8d", 0.1146, 0.5987, 0.0875], ["Mn", "4c", 0.0783, 0.25, 0.4033], ["Mn", "8d", 0.2024, 0.0876, 0.2586], ["Sb", "4c", 0.0013, 0.25, 0.707], ["Sb", "4c", 0.2478, 0.25, 0.4163], ["Sb", "8d", 0.0254, 0.0961, 0.2413], ["Sb", "8d", 0.2485, 0.5691, 0.4331]], "relaxed_in": "r²SCAN+rVV10", "starting_structure": "a measured one from the Crystallography Open Database", "slab": {"atoms": 180, "thickness_A": 22.0, "surface_cell": {"a": 14.51, "b": 17.98, "gamma": 90.0}}}, "values": {"surface_energy_J_per_m2": 0.72, "ionisation_energy_eV": 2.95, "electron_affinity_eV": 1.97, "gap_at_face_eV": 0.7, "empty_surface_states_below_conduction_bottom_eV": 0.28, "tensile_surface_stress_averaged_over_directions_N_per_m": -0.1, "outer_atoms_move_out_from_slab_middle_A": {"Sr": -0.44}, "moment_within_spheres_of_topmost_atoms_μB": {"Mn": 4.19}, "their_moment_within_spheres_in_the_crystal_μB": {"Mn": 4.22}}, "ground_state": {"method": "r²SCAN+rVV10", "program": "dft", "energy_above_hull_meV_per_atom": 0, "magnetic_order": "antiferromagnetic"}, "notes_on_the_results": {"notes": ["HSE06 wasn't run on this slab, and so gives no band edges, but it gives the crystal a gap of 1.39 eV.", "The cut breaks 10.7 Sr–Sb (3.15 to 3.52 Å) and 1.5 Mn–Sb (2.81 Å) bonds per nm², besides 5.4 Sr–Mn (3.39 to 3.86 Å) and 0.8 Sr–Sb (3.93 Å) contacts, for the two new faces together.", "Another cut of this face, which the learned potential puts about as low or lower, wasn't calculated to the end or failed a check."]}, "run_times": {"this_property": ["The learned potential PET-OMat, first guess at the structure, which DFT may not use (60 atoms): 11 s on 4 vCPUs (AMD EPYC).", "The learned potential PET-OMat, screening and relaxations of candidate slabs, 4 runs: from 68 s (at most 96 atoms, 1 face) to 4.5 min (at most 153 atoms, 9 faces) on 16 vCPUs, summing to 9.2 min.", "r²SCAN+rVV10 relaxation in a fixed cell, 6 runs (spin-polarised, cell with vacuum): from 82 s (60 atoms, 4 k-points, 5 steps) to 6.0 min (120 atoms, 4 k-points, 4 steps) on 16 vCPUs (AMD EPYC), summing to 22 min.", "r²SCAN+rVV10 relaxation in a fixed cell, 5 runs (spin-polarised, cell with vacuum): from 3.2 min (120 atoms, 6 k-points, 5 steps) to 13 min (180 atoms, 9 k-points, 4 steps) on 32 vCPUs, summing to 35 min.", "r²SCAN+rVV10 single point, 14 runs (spin-polarised): from 43 s (60 atoms, 2 k-points, cell with vacuum) to 7.4 min (60 atoms, 144 k-points) on 16 vCPUs (AMD EPYC), summing to 43 min.", "r²SCAN+rVV10 single point, 2 runs (spin-polarised, cell with vacuum): 11 min (180 atoms, 4 k-points) and 12 min (120 atoms, 16 k-points) on 32 vCPUs (Intel Xeon).", "r²SCAN+rVV10 single point with band energies (180 atoms, 4 k-points, bands at 12 k-points, spin-polarised, cell with vacuum): 21 min on 32 vCPUs (Intel Xeon).", "r²SCAN+rVV10 single point with band energies, 4 runs (spin-polarised): from 35 s (60 atoms, 4 k-points, bands at 1 k-point) to 28 min (120 atoms, 6 k-points, bands at 17 k-points, cell with vacuum) on 16 vCPUs (AMD EPYC), summing to 51 min.", "r²SCAN+rVV10 single point, out of memory (180 atoms, 16 k-points, spin-polarised, cell with vacuum): 24 s on 16 vCPUs (AMD EPYC).", "HSE06 single point with band energies (60 atoms, 2 k-points, bands at 2 k-points, spin-polarised): 1.7 min on 32 vCPUs (AMD EPYC).", "HSE06 single point (60 atoms, 2 k-points, spin-polarised): 55 s on 32 vCPUs (AMD EPYC).", "HSE06 single point, 2 runs (60 atoms, spin-polarised, cell with vacuum): 4.1 min (2 k-points) and 14 min (4 k-points) on 16 vCPUs (AMD EPYC).", "Together these used 82 vCPU-hours.", "These runs were for 5 cuts of its faces together."]}}